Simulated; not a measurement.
{"formula": "KScGeBr6", "space_group": "P-31c", "property": "band gap", "method": {"name": "HSE06, without phonons or spin–orbit coupling, but for the values that name the coupling", "program": "dft", "known_error": "In our tests on 31 oxides and halides of Zn, Cd, Ga, In, Ge, Sn or Sb, HSE06's gap was nearly always narrower than the measured one, by 0.55 eV on average."}, "notes": ["HSE06's band edges were sought on its k-mesh, at points where the ground state's bands lie at or near their edges, and where its own levels pointed to a narrower gap. So a place that symmetry doesn't fix is usually taken from those bands, and is only rough.", "Coordinates of k are in the reciprocal axes of the conventional cell."], "structure": {"cell": {"a": 7.052, "c": 13.704}, "sites": [["K", "2b", 0, 0, 0], ["Sc", "2c", "1/3", "2/3", 0.25], ["Ge", "2d", "2/3", "1/3", 0.25], ["Br", "12i", 0.0144, 0.3767, 0.137]], "relaxed_in": "r²SCAN+rVV10", "starting_structure": "a calculated one from the Alexandria database"}, "values": {"band_gap_eV": 3.83, "gap_type": "direct", "valence_top_at": "near k = (0.2, 0.2, 0)", "conduction_bottom_at": "near k = (0.2, 0.2, 0)", "least_direct_gap_eV": 3.83, "band_gap_with_spin_orbit_eV": 3.79}, "ground_state": {"method": "r²SCAN+rVV10", "program": "dft", "energy_above_hull_meV_per_atom": 20, "band_gap_eV": 2.99, "magnetic_order": "none"}, "notes_on_the_results": {"notes": ["The conduction bands are as low at a point near k = (0.67, −0.33, 0.17), to within 0.01 eV.", "The gap with spin–orbit coupling is HSE06's, less the 0.04 eV that the coupling takes from the gap in r²SCAN on this structure."]}, "run_times": {"this_property": ["HSE06 single point with band energies (18 atoms, 32 k-points, bands at 3 k-points): 34 s on 32 vCPUs (Intel Xeon).", "r²SCAN single point, 2 runs (18 atoms): 13 s (32 k-points) and 22 s (75 k-points) on 4 vCPUs (Intel Xeon).", "r²SCAN single point with band energies, 2 runs (18 atoms, 32 k-points): 14 s (bands at 51 k-points) and 15 s (bands at 29 k-points) on 16 vCPUs (Intel Xeon).", "r²SCAN+SOC single point with band energies (18 atoms, 32 k-points, with a search for the band edges over many further k-points): 15 s on 16 vCPUs (Intel Xeon).", "Together these used 32 vCPU-minutes.", "Of these, the runs added for a study of the band edges with spin–orbit coupling (methods run: r²SCAN, r²SCAN+SOC) used 14 vCPU-minutes.", "A calculation may also rest on runs that weren't added for it."]}}